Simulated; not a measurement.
{"formula": "C15H14BrNO3", "space_group": "P-1", "property": "refractive index and optical absorption", "method": {"name": "r²SCAN+rVV10 by independent particles, moved to HSE06's gap, without excitons, local fields, phonons or spin–orbit coupling", "program": "dft", "known_error": "In our tests on three crystals of molecules or rare-gas atoms the refractive index was 6 to 9% too high, partly because their relaxed cells are denser than the measured ones."}, "notes": ["Local fields, which are strong in a molecule or a molecular ion, would lower the index most along its bonds, and can halve the birefringence, though they hardly changed a carbonate's.", "The onsets rest on HSE06's gap, which is too narrow in such crystals, and leave out excitons, which lower a real edge and so take back much of that error, or reverse it. In our two tests, that gap lay 0.3 and 0.4 eV above the measured edge of absorption.", "Coordinates of k are in the reciprocal axes of the conventional cell.", "The remaining notes are on the crystal's structure and ground state.", "In a crystal of molecules, the gap in r²SCAN+rVV10 was typically 35 to 45% narrower than by G₀W₀ in our tests."], "structure": {"cell": {"a": 7.815, "b": 8.9, "c": 9.26, "alpha": 89.13, "beta": 83.31, "gamma": 85.05}, "sites": [["C", "2i", 0.0077, 0.2323, 0.1716], ["C", "2i", 0.0683, 0.0738, 0.1671], ["C", "2i", 0.1504, 0.0181, 0.2997], ["C", "2i", 0.163, 0.1098, 0.4149], ["C", "2i", 0.2179, 0.8666, 0.3064], ["C", "2i", 0.2419, 0.0569, 0.5375], ["C", "2i", 0.2518, 0.1579, 0.6518], ["C", "2i", 0.2601, 0.5547, 0.4847], ["C", "2i", 0.2874, 0.3515, 0.8737], ["C", "2i", 0.298, 0.8085, 0.4233], ["C", "2i", 0.3116, 0.9034, 0.5433], ["C", "2i", 0.3311, 0.1084, 0.7707], ["C", "2i", 0.3928, 0.857, 0.67], ["C", "2i", 0.4003, 0.9574, 0.7807], ["C", "2i", 0.4602, 0.3341, 0.1995], ["H", "2i", 0.0419, 0.991, 0.8463], ["H", "2i", 0.1115, 0.227, 0.4129], ["H", "2i", 0.1608, 0.0554, 0.0692], ["H", "2i", 0.1531, 0.5415, 0.4203], ["H", "2i", 0.1484, 0.3638, 0.8689], ["H", "2i", 0.1966, 0.2726, 0.6425], ["H", "2i", 0.2101, 0.5886, 0.5953], ["H", "2i", 0.3159, 0.4064, 0.9711], ["H", "2i", 0.3418, 0.4494, 0.4869], ["H", "2i", 0.3543, 0.4021, 0.7774], ["H", "2i", 0.3528, 0.2668, 0.1856], ["H", "2i", 0.4121, 0.4514, 0.2178], ["H", "2i", 0.4458, 0.6759, 0.8977], ["H", "2i", 0.4615, 0.9241, 0.8765], ["O", "2i", 0.3489, 0.196, 0.8858], ["O", "2i", 0.3695, 0.6635, 0.4166], ["O", "2i", 0.461, 0.7129, 0.6746], ["N", "2i", 0.0391, 0.6411, 0.8264], ["Br", "2i", 0.199, 0.7366, 0.1493]], "relaxed_in": "r²SCAN+rVV10", "starting_structure": "a measured one from the Crystallography Open Database"}, "values": {"refractive_index_at_long_wavelengths": 1.84, "electronic_permittivity": 3.38, "refractive_index_at_589_nm": 1.91, "refractive_index_at_589_nm_by_polarisation": {"at 31° from a": 1.57, "at 33° from b": 1.97, "at 28° from c": 2.13}, "birefringence_at_long_wavelengths": 0.468, "birefringence_at_589_nm": 0.558, "abbe_number": 15, "onset_of_direct_absorption_at_1_per_μm_eV": 3.61, "onset_above_band_gap_eV": 0.06, "onset_of_direct_absorption_at_10_per_μm_eV": 3.69, "direct_absorption_at_589_nm_per_μm": 0, "efficiency_of_an_ideal_solar_cell_0.5_μm_thick_by_direct_absorption_percent": 0.9}, "ground_state": {"method": "r²SCAN+rVV10", "program": "dft", "energy_above_hull_meV_per_atom": 293, "magnetic_order": "none"}, "notes_on_the_results": {"notes": ["Every transition is moved up by 0.68 eV, which makes the least direct gap 3.59 eV, as in HSE06. The band gap in HSE06 is 3.55 eV, and without phonons nothing is absorbed between the two.", "The transition across r²SCAN+rVV10's least direct gap, at the zone-boundary point k = (0.5, 0, 0), is forbidden or nearly so: its Kane energy 2|p|²/m is under 0.01 eV. The first transition at that point whose mean Kane energy is 1 eV or more lies 0.71 eV higher. But absorption is strong just above that gap, so the transition across the least direct gap doesn't describe the edge.", "Some polarisation reaches 1 per μm at 3.59 eV, and each has done so by 4.36 eV. But they don't all reach it at once until 4.77 eV.", "Up to 11 eV, the mean ε₂, smoothed by 0.1 eV, has 7 peaks, of which the lowest in energy and the most prominent are 1.6 at 3.9 eV, 6.3 at 4.5 eV, 1.9 at 5.5 eV and 2.3 at 9.0 eV."]}, "run_times": {"this_property": ["HSE06 single point (68 atoms, 16 k-points): 27 s on 32 vCPUs (AMD EPYC).", "r²SCAN+rVV10 single point with independent-particle optics (68 atoms, 36 k-points, 262 bands, k·p interpolation between the k-points): 41 s on 16 vCPUs (AMD EPYC).", "r²SCAN+rVV10 single point with independent-particle optics (68 atoms, 36 k-points, 1 k-point for the optics, 94 empty bands): 40 s on 16 vCPUs (AMD EPYC).", "Together these used 36 vCPU-minutes."]}}